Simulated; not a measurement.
{"formula": "Lu3CuO6", "space_group": "P-1", "property": "dielectric response", "method": {"name": "r²SCAN perturbation theory, at 0 K", "program": "dft"}, "notes": ["In our tests on crystals that have gaps under 1.5 eV and no Pb or Bi, the electronic permittivity was up to 40% off.", "Our six compounds of Cu had electronic permittivities 15 to 38% too high.", "The indices and the reflectance, at normal incidence, hold well below the gap and above the vibrations, and the polarisability is by Clausius and Mossotti's relation. A single permittivity is a mean over directions, and the single index and the reflectance follow from the mean electronic permittivity. The principal indices are listed lowest first, and the birefringence is their spread.", "Tensors have x along a and y in the plane of a and b, and a Born tensor is that of the atom at its site's listed position, with a row for each direction of the field. An element's sites are numbered in the structure's order.", "The listed frequencies are harmonic, at Γ and transverse, with each degenerate set given once. Stability away from Γ wasn't calculated.", "The remaining notes are on the crystal's structure and ground state.", "In our tests on oxides and fluorides of Cu or Ag that is beyond divalent, the gap in r²SCAN was typically 45 to 65% narrower than HSE06's, which may itself be too wide."], "caution": "Some of these results are doubtful; see the notes after them.", "structure": {"cell": {"a": 3.459, "b": 5.314, "c": 6.786, "alpha": 90.28, "beta": 102.15, "gamma": 91.86}, "sites": [["Lu", "1a", 0, 0, 0], ["Lu", "2i", 0.3912, 0.4658, 0.7314], ["Cu", "1b", 0, 0, 0.5], ["O", "2i", 0.1253, 0.8111, 0.2967], ["O", "2i", 0.155, 0.3019, 0.3939], ["O", "2i", 0.4742, 0.7417, 0.9729]], "relaxed_in": "r²SCAN", "starting_structure": "a calculated one, made by putting other elements into a structure from the Materials Project or the Crystallography Open Database and relaxing it with the learned potential PET-OMat"}, "values": {"static_permittivity": 16.3, "electronic_permittivity": 5.92, "ionic_permittivity": 10.4, "refractive_index": 2.43, "principal_refractive_indices": [2.062, 2.553, 2.644], "birefringence": 0.582, "reflectance_below_the_gap": 0.174, "electronic_polarisability_Å3_per_formula_unit": 18.1, "static_permittivity_tensor": [[12.4, -0.1, -1.5], [-0.1, 18.3, 2.8], [-1.5, 2.8, 18.2]], "electronic_permittivity_tensor": [[4.92, 0.11, -1.03], [0.11, 6.98, 0.03], [-1.03, 0.03, 5.86]], "born_charges_e": [{"site": "Lu1", "mean": 3.95, "tensor": [[4.24, 0.37, -0.58], [0.01, 3.19, -0.37], [-0.04, -0.89, 4.43]]}, {"site": "Lu2", "mean": 3.93, "tensor": [[3.43, -0.15, 0.15], [0.14, 4.61, 0.01], [0.03, 0.52, 3.74]]}, {"site": "Cu", "mean": 1.62, "tensor": [[1.08, 0.05, -0.35], [0.08, 2.43, 0.51], [-0.61, 0.51, 1.37]]}, {"site": "O1", "mean": -2.07, "tensor": [[-1.83, 0.14, 0.18], [0.28, -2.29, -0.43], [0.23, -0.29, -2.09]]}, {"site": "O2", "mean": -2.01, "tensor": [[-1.84, -0.27, -0.17], [-0.6, -2.55, 0.47], [-0.05, 0.21, -1.64]]}, {"site": "O3", "mean": -2.63, "tensor": [[-2.43, 0.08, 0.32], [0.13, -2.58, -0.12], [0.11, -0.25, -2.9]]}], "infrared_active_frequencies_cm-1": [82, 108, 152, 168, 214, 228, 317, 334, 370, 380, 394, 465, 490, 579, 642], "permittivity_that_each_adds": [1.94, 0.1, 0.39, 0.53, 1.26, 0.82, 1.51, 1.77, 0.55, 0.03, 0.11, 0.48, 0.6, 0.24, 0.06], "other_optical_frequencies_cm-1": [106, 128, 184, 286, 312, 375, 389, 425, 477, 537, 619, 649], "highest_polar_longitudinal_frequency_cm-1": 663}, "ground_state": {"method": "r²SCAN", "program": "dft", "energy_above_hull_meV_per_atom": 25, "magnetic_order": "none"}, "notes_on_the_results": {"notes": ["The k-mesh may be coarse for the vibrations. It wasn't refined further, since a small error in their forces would change the static permittivity by under 4%.", "The least direct gap is only 1.05 eV in r²SCAN, whose gaps are usually too narrow, so the electronic permittivity and the figures that follow from it may be too large. In our tests r²SCAN's ε∞ was 7% above measurement in GaAs, but 29% in Cu₂O, whose band edge has d states.", "Of the 10.4 that the ions add to the mean permittivity, 1.94 comes from the vibration at 82 cm⁻¹ (kinetic energy 79% Lu and 15% O), 1.77 from that at 334 cm⁻¹ (85% O) and 1.51 from that at 317 cm⁻¹ (81% O and 10% Cu). The polar vibrations' mean frequency, weighted by what each adds and taken over inverse squares, is 158 cm⁻¹.", "The lowest optical vibration's kinetic energy is 79% Lu and 15% O, and the highest one's 100% O.", "The structure's symmetry forbids piezoelectricity."], "on_the_method": {"known_error": "In our tests against measurements, in r²SCAN, electronic permittivities over 5, in transition metals' compounds, were typically 16% too high (12 crystals), and static ones under 20 in those compounds were 13% off (10, mostly measured at room temperature)."}}, "run_times": {"this_property": ["r²SCAN DFPT Γ-point phonons, permittivity and Born charges with their ground state (10 atoms, 192 k-points, further k-points of its own for the field's response): 57 s on 16 vCPUs (AMD EPYC)."]}}